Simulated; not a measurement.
{"formula": "Th2Tl", "space_group": "I4/mcm", "property": "surface energy and work function", "of": {"face": "(1 1 0)", "terminations": ["half a plane of Th, with 2 Tl at 1.08 Å beneath it as cut", "half a plane of Th, with 2 Th at 1.67 Å beneath it as cut"]}, "method": {"name": "r²SCAN on a slab", "program": "dft", "known_error": "In our r²SCAN tests, work functions were 0.2 eV too low on average and up to 0.7 (37 faces of 16 crystals), and five elements' mean surface energies within 21% of measurement; compounds' are untested."}, "notes": ["The surface stress is rough: in our test on one face of a metal, it went from 0.8 to 1.9 N/m with the mesh and the thickness.", "The cut leaves half of one plane on each side, and a face that ends in a whole plane can have very different values.", "The slab's two sides differ, so its energy and stress are their means, and any pair of numbers is in the order of the terminations.", "The slab is bare and stoichiometric. A learned potential (PET-OMat) chose its cut and starting positions, from which r²SCAN relaxed it, with its middle held. A reconstruction may have been missed, and no other thickness was tried.", "The values leave out spin–orbit coupling."], "values": {"mean_surface_energy_J_per_m2": 1.26, "work_function_eV": [3.73, 3.15], "mean_tensile_surface_stress_averaged_over_directions_N_per_m": 1.4, "outer_atoms_move_out_from_slab_middle_A": [{"Th": -0.46}, {"Th": -0.59}]}, "structure": {"cell": {"a": 7.789, "c": 6.18}, "sites": [["Th", "8h", 0.1516, 0.6516, 0], ["Tl", "4a", 0, 0, 0.25]], "relaxed_in": "r²SCAN", "starting_structure": "a calculated one from the Materials Project", "slab": {"atoms": 36, "thickness_A": 16.5, "surface_cell": {"a": 6.32, "b": 10.78, "gamma": 88.6}}}, "ground_state": {"method": "r²SCAN", "program": "dft", "energy_above_hull_meV_per_atom": 3, "magnetic_order": "none"}, "notes_on_the_results": {"notes": ["The cut breaks 17.6 Th–Tl (3.34 Å) and 10.3 Th–Th (3.34 to 3.89 Å) bonds per nm², for the two new faces together.", "Another cut of this face gives 1.25 J/m², as the mean of its two sides."]}, "run_times": {"this_property": ["The learned potential PET-OMat, first guess at the structure, which DFT may not use (6 atoms): 8 s on 4 vCPUs (AMD EPYC).", "The learned potential PET-OMat, screening and relaxations of candidate slabs, 3 runs (at most 112 atoms): from 42 s (1 face) to 3.1 min (14 faces) on 16 vCPUs (AMD EPYC), summing to 4.5 min.", "r²SCAN relaxation in a fixed cell, 3 runs (cell with vacuum): from 37 s (18 atoms, 36 k-points, 7 steps) to 2.8 min (36 atoms, 24 k-points, 5 steps) on 16 vCPUs (AMD EPYC), summing to 4.2 min.", "r²SCAN relaxation in a fixed cell (18 atoms, 36 k-points, cell with vacuum, 5 steps): 2.4 min on 4 vCPUs (AMD EPYC).", "r²SCAN single point, 5 runs: from 41 s (6 atoms, 1,134 k-points) to 5.7 min (18 atoms, 81 k-points, cell with vacuum) on 4 vCPUs, summing to 14 min.", "r²SCAN single point, 3 runs: from 31 s (18 atoms, 81 k-points, cell with vacuum) to 3.9 min (36 atoms, 54 k-points, cell with vacuum) on 16 vCPUs (AMD EPYC), summing to 5.3 min.", "Together these used 4.8 vCPU-hours.", "These runs were for 4 cuts of its faces together."]}}